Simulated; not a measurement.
{"formula": "V6C2N", "space_group": "P-3m1", "property": "relaxed structure and formation energy", "method": {"name": "r²SCAN", "program": "dft", "known_error": "On alloys and other crystals with few anions or none in our tests, it missed measured formation enthalpies by 0.05 eV per atom and volumes by 1.5% on average. Its competing phases and elements may have used any of our builds. Put on one zero, their energies agreed within 0.13 meV per atom in nine of ten, but about one magnetic run in fifty ended in another state."}, "notes": ["A learned potential took the relaxation's first steps, and DFT finished it. No distortion of lower symmetry was looked for, except any that an order of spins or orbitals brings, so the crystal may be unstable against one.", "The hull is built from a list of measured and predicted phases of these elements, in the same method. Most of those were relaxed by a learned potential and then loosely by DFT, which in a few left the potential's cell as it was.", "In our tests the cohesive energies of 22 transition metals missed by 0.4 eV per atom on average, and a compound carries its elements' errors in proportion.", "The states at the Fermi level are averaged over about 0.1 eV.", "A label such as V1 counts that element's sites, in the structure's order.", "The formation energy is relative to bcc V, graphite and N₂ molecules.", "Our list of phases has no other structure of this formula, so none was compared."], "structure": {"cell": {"a": 8.599, "c": 4.475}, "sites": [["V", "6i", 0.1116, 0.8884, 0.2533], ["V", "6i", 0.221, 0.779, 0.7425], ["V", "6i", 0.4466, 0.5534, 0.2569], ["C", "6g", 0.3338, 0, 0], ["N", "1a", 0, 0, 0], ["N", "2d", "1/3", "2/3", 0.5023]], "relaxed_in": "r²SCAN", "before_relaxation": {"source": "a calculated one from the Alexandria database", "space_group": "P-3m1", "cell": {"a": 8.651, "c": 4.507}, "sites": [["V", "6i", 0.1115, 0.8885, 0.2518], ["V", "6i", 0.2214, 0.7786, 0.7445], ["V", "6i", 0.446, 0.554, 0.2547], ["C", "6g", 0.3337, 0, 0], ["N", "1a", 0, 0, 0], ["N", "2d", "1/3", "2/3", 0.5016]]}}, "values": {"formation_energy_eV_per_atom": -0.746, "energy_above_hull_meV_per_atom": 5, "cohesive_energy_eV_per_atom": 6.09, "band_gap_eV": 0.0, "states_at_fermi_level_per_eV_per_atom": 0.44, "unenhanced_sommerfeld_coefficient_mJ_per_K2_per_mol_of_atoms": 1.03, "density_g_per_cm3": 5.98, "volume_Å3_per_atom": 10.61, "magnetic_order": "none", "dimensions_of_bonding": 3, "is_polar": false, "nearest_neighbours_Å": {"V–N": 1.99, "V–C": 2.0}, "neighbours": {"V1": "2 C at 2.01 Å, 1 N at 2.01 Å and 12 V at 2.73 to 2.88 Å", "V2": "1 N at 1.99 Å, 2 C at 2.01 Å and 12 V at 2.73 to 2.90 Å", "V3": "2 C at 2.00 Å, 1 N at 2.01 Å and 12 V at 2.70 to 2.92 Å", "C": "6 V (2 at 2.00 and 4 at 2.01 Å) [CV₆ octahedron]", "N1": "6 V at 2.01 Å [NV₆ octahedron]", "N2": "6 V (3 at 1.99 and 3 at 2.01 Å) [NV₆ octahedron, angles 87 to 94°]"}, "lowest_mixture_of_other_formulas": [{"formula": "V4CN", "space_group": "P2_1/c", "share_of_atoms": 0.667, "formation_energy_eV_per_atom": -0.842, "structure_is_by_analogy": true}, {"formula": "V2C", "space_group": "Pnma", "share_of_atoms": 0.333, "formation_energy_eV_per_atom": -0.572, "structure_is_by_analogy": true}], "energy_above_that_mixture_meV_per_atom": 5}, "notes_on_the_results": {"notes": ["Through its 2 C and 1 N, V1 shares edges with 3 V, and corners with 9 V (V–C/N–V 90 to 180°). Through their 2 C and 1 N, V2 and V3 each share an edge with 1 V, and corners with 13 V (V–N/C–V 87 to 180°).", "The V₂C in the mixture lies 9 meV per atom below a measured form, which is in space group Pbcn (COD 1533881).", "No lower state came from starting with parallel or opposed spins."]}, "run_times": {"relaxation_and_ground_state": ["The learned potential PET-OMat, first guess at the structure, which DFT may not use (27 atoms): 10 s on 4 vCPUs (AMD EPYC).", "r²SCAN single point, 2 runs (27 atoms): 15 s (128 k-points, light settings) and 42 s (36 k-points, spin-polarised) on 4 vCPUs.", "r²SCAN single point, 11 runs: from 7 s to 56 s (both of those: 27 atoms, 128 k-points, spin-polarised, light settings) on 16 vCPUs, summing to 4.0 min.", "r²SCAN relaxation (27 atoms, 180 k-points, 6 steps): 11 s on 16 vCPUs (AMD EPYC).", "r²SCAN single point with band energies (27 atoms, 243 k-points, bands at 138 k-points): 43 s on 16 vCPUs (Intel Xeon).", "Together these used 83 vCPU-minutes."]}}